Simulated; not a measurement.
{"what": "Decomposition of RuCp2 in the gas", "formula": "RuC10H10", "abbreviations": {"Cp": "cyclopentadienyl, C5H5"}, "about": "The first step by which one uncharged molecule falls into two, in the gas, which competes with atomic layer deposition. Routes of several steps, chains of radicals, reactions between molecules and those on surfaces weren't searched, and any of them can be far faster. The molecule is a precursor, a co-reactant or a possible by-product of a cycle that deposits a conductor, and may never have been made. Formulas show which atoms are joined, and no multiple bonds.", "method": {"program": "The DFT code, in Gaussian basis sets, with all electrons and scalar relativity (X2C), but for the values that are marked as in plane waves.", "search": "The learned potential OrbMol-v2 searched each species' shapes, conformers and spins. It also ranked the breaking of every bond outside a ring, and the usual eliminations, in which an atom or group moves through a ring of up to six to another that then leaves. It sought the saddles of up to six with low products. DFT followed the loss of each ligand from a metal, and what the potential found likeliest of the rest. Retro-ene steps, those that break two bonds of a ring, and most within one alkyl group weren't searched.", "structures": "The lowest few forms of each low spin, and the saddles, were relaxed in PBE0-D3(BJ), which also gave the harmonic vibrations. That used x2c-TZVPPall on C and H, and the energies' basis on other atoms.", "energies": "Single points on those structures, each with a search for lower electronic states, in x2c-TZVPPall (quadruple zeta from K on) with added diffuse functions, and with no counterpoise correction. Open shells are unrestricted, and so is a singlet where that lowers it. Each species has the spin that is lowest in ωB97M-V, which is the main method, and a saddle has the molecule's. ωB97M(2) is a double hybrid, which can fail badly for a partly filled d shell.", "CCSD(T)": "On restricted Hartree–Fock orbitals, in x2c-TZVPPall, plus MP2's change on going to x2c-QZVPPall with added diffuse functions. Hf to Hg instead have cc-pwCVTZ-PP and cc-pwCVQZ-PP, with core potentials. The valence is correlated, with any shells just under it. It isn't extrapolated to a complete basis.", "plane_waves": "Four functionals that are used on metals' surfaces are shown for comparison, and enter no rate. They are PAW single points on the same structures and spins, with 10 Å or more between periodic images, and cutoffs centred on 510 or 570 eV. RPBE has no dispersion, and optB88-vdW is close kin to rev-vdW-DF2, so their agreement shows little.", "thermal_terms": "An ideal gas of rigid rotors with unscaled harmonic vibrations, in one conformer. The entropy of modes under about 100 cm⁻¹ is damped by Grimme's formula. All the methods share these terms, and the spin–orbit shift.", "charges_and_bond_orders": "Intrinsic charges come from the DFT code's own form of intrinsic atomic orbitals, and bond orders are Wiberg–Mayer indices in similar orbitals.", "rates": "A channel with a saddle has transition-state theory's rate, with no tunnelling. One without is a rough ceiling, as no path was calculated: the equilibrium constant, times the rate at which its products would rejoin at every collision of hard spheres 5 Å across. That ceiling and kT/h cap every channel. A barrier to rejoining, a change of spin or the need to line up can make the real rate lower by powers of ten. Each is then slowed to 100 Pa of N2 by Lindemann and Hinshelwood's formula, with strong collisions and harmonic states. They're forward rates alone, and an error of 10 kJ/mol changes one 8-fold at 300 °C. The shared entropies' error can be tenfold too, and isn't in the spread."}, "check_against_measurements": "On 36 measured main-group bond enthalpies (nearly all to H, halogens or alkyls, and none of them to Ga or In), ωB97M-V is off by a mean of 10 kJ/mol (3.1%), and passes the marks that were set beforehand. On 30 measured transition metals' bond enthalpies (nearly all to F, Cl or methyl, and none of them to Zr or Hf), ωB97M-V is off by a mean of 18 kJ/mol (4.8%), and passes the marks that were set beforehand. Those had too few cases like this molecule's fastest channel to check it. Against 5 measured rates of silanes' and aluminium alkyls' eliminations at high pressure, the rates were off by a mean factor of 18.1 in ωB97M-V, 19.8 in PBE0-D3(BJ) and 86.0 in r²SCAN-D4. As free-energy barriers, in ωB97M-V, 8 differences between them of over 0.2 eV (0.68 on average) were 29% off, and 100% had the right sign. So ωB97M-V missed our pass mark (tenfold, with differences under 50% off and 85% right in sign). No transition metal's rate was checked, nor the slowing at low pressure.", "searched": {"starts_of_the_molecule": 50, "channels_ranked_by_the_learned_potential": 5, "saddles_sought": 0, "saddles_that_it_found": 0}, "doubts": ["Some of these results are doubtful; see the notes after them."], "channels": [{"reaction": "RuCp2 → Ru(cyclo[CCHCHCHCH])Cp + H", "how": "a covalent bond breaks", "products_less_the_molecule": {"enthalpy_at_298_K_kJ_per_mol": {"ωB97M-V": 489.8, "PBE0-D3(BJ)": 468.1, "r²SCAN-D4": 456.5, "ωB97M(2)": 483.0, "CCSD(T)": 480.1}, "agreement": "They agree on its sign, and span 33 kJ/mol, or 7% of ωB97M-V's.", "the_same_in_plane_waves": {"rev-vdW-DF2": 464.7, "r²SCAN+rVV10": 456.2, "optB88-vdW": 461.6, "RPBE": 440.8}, "PBE0-D3(BJ)_entropy_at_298_K_and_1_bar_J_per_mol_K": 145}, "ceiling_on_the_forward_rate_at_300_°C": {"log10_per_s_in_100_Pa_of_N2": {"ωB97M-V": -26.4, "PBE0-D3(BJ)": -24.4, "r²SCAN-D4": -23.3, "ωB97M(2)": -25.8, "CCSD(T)": -25.5}, "in_ωB97M-V": {"at_high_pressure": {"log10_per_s": -26.4, "Arrhenius_energy_kJ_per_mol": 491, "log10_of_the_prefactor_per_s": 18.4}, "log10_of_the_share_of_10_Pa_of_this_reactant_that_this_step_alone_would_split_at_equilibrium": -16.5}}}, {"reaction": "RuCp2 → RuCp + Cp", "how": "a ligand leaves the metal", "products_less_the_molecule": {"enthalpy_at_298_K_kJ_per_mol": {"ωB97M-V": 577.7, "PBE0-D3(BJ)": 576.0, "r²SCAN-D4": 574.5, "ωB97M(2)": 628.8, "CCSD(T)": 610.1}, "agreement": "They agree on its sign, and span 54 kJ/mol, or 9% of ωB97M-V's.", "the_same_in_plane_waves": {"rev-vdW-DF2": 576.8, "r²SCAN+rVV10": 582.9, "optB88-vdW": 561.3, "RPBE": 505.7}, "spin–orbit_shift_within_those_kJ_per_mol (self-consistent two-component PBE0's)": -1.7, "PBE0-D3(BJ)_entropy_at_298_K_and_1_bar_J_per_mol_K": 241}, "ceiling_on_the_forward_rate_at_300_°C": {"log10_per_s_in_100_Pa_of_N2": {"ωB97M-V": -30.4, "PBE0-D3(BJ)": -30.2, "r²SCAN-D4": -30.1, "ωB97M(2)": -35.0, "CCSD(T)": -33.3}, "in_ωB97M-V": {"at_high_pressure": {"log10_per_s": -30.4, "Arrhenius_energy_kJ_per_mol": 575, "log10_of_the_prefactor_per_s": 22.0}, "log10_of_the_share_of_10_Pa_of_this_reactant_that_this_step_alone_would_split_at_equilibrium": -18.0}}}], "these_channels_together": {"conditions": "10 Pa of the vapour in 100 Pa of N2. In ωB97M-V at 300 °C the fastest is RuCp2 → Ru(cyclo[CCHCHCHCH])Cp + H, which has only a ceiling. It's for single molecules, with no oligomer counted.", "fastest_of_them_at_300_°C": "the same in every method", "log10_of_the_ceiling_on_the_forward_rate_per_s": {"100 °C": {"ωB97M-V": -50.3, "PBE0-D3(BJ)": -47.3, "r²SCAN-D4": -45.7, "ωB97M(2)": -49.4, "CCSD(T)": -49.0}, "200 °C": {"ωB97M-V": -35.8, "PBE0-D3(BJ)": -33.4, "r²SCAN-D4": -32.2, "ωB97M(2)": -35.1, "CCSD(T)": -34.8}, "300 °C": {"ωB97M-V": -26.4, "PBE0-D3(BJ)": -24.4, "r²SCAN-D4": -23.3, "ωB97M(2)": -25.8, "CCSD(T)": -25.5}, "400 °C": {"ωB97M-V": -19.7, "PBE0-D3(BJ)": -18.0, "r²SCAN-D4": -17.1, "ωB97M(2)": -19.2, "CCSD(T)": -19.0}}, "spread_across_methods_in_powers_of_ten": {"100 °C": 4.7, "200 °C": 3.7, "300 °C": 3.0, "400 °C": 2.6}, "°C_at_which_the_ceiling_on_the_forward_rate_reaches_0.01_per_s": {"ωB97M-V": "over 800", "PBE0-D3(BJ)": "over 800", "r²SCAN-D4": "over 800", "ωB97M(2)": "over 800", "CCSD(T)": "over 800"}, "°C_at_which_RuCp2 → Ru(cyclo[CCHCHCHCH])Cp + H_alone_would_split_1%_of_10_Pa_of_its_reactant_at_equilibrium": {"ωB97M-V": "over 800", "PBE0-D3(BJ)": "over 800", "r²SCAN-D4": "over 800", "ωB97M(2)": "over 800", "CCSD(T)": "over 800"}}, "species": [{"species": "RuCp2", "spin_in_ωB97M-V": "singlet", "spins_relaxed_in_DFT": ["singlet"], "in_PBE0-D3(BJ)": {"ligands": [{"ligand": "Cp", "count": 2, "distances_Å": {"Ru–C": [2.172, 2.172, 2.173, 2.173, 2.173]}, "summed_bond_order": 1.74, "intrinsic_charge_e": -0.29}], "centre's_charge_e": {"intrinsic": 0.58, "Bader": 0.61}, "dipole_moment_D": 0.0, "highest_filled_level_eV": -6.0, "orbital_gap_eV": 5.85, "zero_point_energy_kJ_per_mol": 445.9, "entropy_at_298_K_J_per_mol_K": 363, "atoms_Å": "Ru 0.000 0.000 0.000; C -0.845 1.890 0.659; H -0.356 2.563 1.345; C -1.732 0.834 1.011; H -2.034 0.567 2.012; C -2.156 0.196 -0.188; H -2.835 -0.639 -0.257; C -1.530 0.857 -1.283; H -1.651 0.610 -2.325; C -0.719 1.904 -0.759; H -0.118 2.588 -1.336; C 1.529 -0.860 1.282; H 1.649 -0.615 2.326; C 0.719 -1.905 0.756; H 0.118 -2.592 1.331; C 0.845 -1.889 -0.661; H 0.357 -2.560 -1.349; C 1.733 -0.833 -1.011; H 2.036 -0.564 -2.011; C 2.156 -0.197 0.190; H 2.835 0.638 0.260"}}, {"species": "RuCp", "spin_in_ωB97M-V": "doublet", "spins_relaxed_in_DFT": ["doublet", "quartet", "sextet"], "other_low_spins'_electronic_energies_over_it_kJ_per_mol": {"quartet": {"ωB97M-V": 23.8, "PBE0-D3(BJ)": 24.3, "r²SCAN-D4": 24.8, "ωB97M(2)": 49.0}}, "in_PBE0-D3(BJ)": {"ligands": [{"ligand": "Cp", "count": 1, "distances_Å": {"Ru–C": [2.092, 2.106, 2.132, 2.154, 2.176]}, "summed_bond_order": 2.41, "intrinsic_charge_e": -0.34}], "centre's_charge_e": {"intrinsic": 0.34, "Bader": 0.32}, "atoms_Å": "Ru 0.000 0.000 0.000; C 0.197 0.458 2.096; H 1.106 0.695 2.627; C -0.659 1.397 1.410; H -0.483 2.462 1.343; C -1.828 0.720 0.937; H -2.685 1.168 0.461; C -1.611 -0.663 1.184; H -2.284 -1.466 0.920; C -0.379 -0.822 1.930; H 0.009 -1.754 2.312"}}, {"species": "Cp", "spin_in_ωB97M-V": "doublet", "in_PBE0-D3(BJ)": {"bond_lengths_Å": {"C–H": [1.08], "C–C": [1.36, 1.37, 1.42, 1.44, 1.47]}, "atoms_Å": "C 0.000 0.000 0.000; H 0.212 0.166 -1.048; C 0.111 0.969 1.029; H 0.420 1.994 0.902; C -0.247 0.355 2.200; H -0.275 0.806 3.182; C -0.596 -1.044 1.906; H -0.916 -1.769 2.640; C -0.442 -1.245 0.572; H -0.614 -2.160 0.027"}}, {"species": "Ru(cyclo[CCHCHCHCH])Cp", "spin_in_ωB97M-V": "doublet", "spins_relaxed_in_DFT": ["doublet"], "in_PBE0-D3(BJ)": {"ligands": [{"ligand": "Cp", "count": 1, "distances_Å": {"Ru–C": [2.177, 2.177, 2.183, 2.184, 2.191]}, "summed_bond_order": 1.65, "intrinsic_charge_e": -0.28}, {"ligand": "cyclo[CCHCHCHCH]", "count": 1, "distances_Å": {"Ru–C": [2.091, 2.157, 2.157, 2.186, 2.186]}, "summed_bond_order": 1.98, "intrinsic_charge_e": -0.34}], "centre's_charge_e": {"intrinsic": 0.62, "Bader": 0.65}, "atoms_Å": "Ru 0.000 0.000 0.000; C -0.797 0.587 -1.939; H -0.176 0.831 -2.786; C -1.267 1.501 -0.954; H -1.068 2.561 -0.926; C -2.050 0.772 -0.017; H -2.542 1.182 0.852; C -2.060 -0.592 -0.416; H -2.568 -1.398 0.090; C -1.287 -0.708 -1.606; H -1.103 -1.616 -2.157; C 1.945 -0.766 0.004; C 1.209 -1.501 0.969; H 0.996 -2.558 0.957; C 0.795 -0.559 1.959; H 0.190 -0.772 2.827; C 1.301 0.725 1.600; H 1.141 1.637 2.155; C 2.037 0.598 0.383; H 2.551 1.385 -0.144"}}, {"species": "H", "spin_in_ωB97M-V": "doublet"}], "relaxed_again_in_plane_waves": {"method": "From the same search, relaxed in rev-vdW-DF2 with the spin held, and with vibrations by finite differences. Its entropy is harmonic, at 1 bar, with softer modes raised to 50 cm⁻¹.", "species": [{"species": "RuCp2", "in_rev-vdW-DF2": {"spin": "singlet", "entropy_at_298_K_J_per_mol_K": 373, "wavenumbers_cm⁻¹_(imaginary_as_negative)": "37 144 144 324 381 381 382 445 445 577 577 583 584 782 783 788 794 794 798 822 823 823 823 859 859 870 870 980 980 990 990 1032 1032 1041 1041 1095 1098 1237 1237 1334 1334 1355 1355 1396 1396 1397 1397 3129 3129 3129 3130 3142 3142 3142 3143 3152 3153"}}]}, "notes_on_the_results": {"doubts": ["ωB97M-V's energy of RuCp2 → RuCp + Cp is 32 kJ/mol below CCSD(T)'s 631 (both electronic), so the main value is unsure.", "The energy of RuCp2 → RuCp + Cp by ωB97M(2) lies 51 kJ/mol outside the other functionals' 596 to 599 (all electronic). Either side may be wrong."]}, "run_times": ["search over shapes, conformers and spins, with the learned potential OrbMol-v2, 4 runs (10 to 21 atoms): 21 to 205 s each on 4 vCPUs (AMD EPYC, Intel Xeon).", "rev-vdW-DF2 relaxations and vibrations in plane waves, in the DFT code, 2 runs (21 atoms): 1,522 to 3,131 s each on 8 vCPUs (AMD EPYC).", "single points in four functionals in plane waves, in the DFT code, 6 runs (1 to 21 atoms): 71 to 162 s each on 8 vCPUs (AMD EPYC).", "PBE0-D3(BJ) relaxations and vibrations, in the DFT code, 2 runs (20 to 21 atoms): 206 to 431 s each on 8 vCPUs (AMD EPYC).", "single points in four functionals, with PBE0's charges and bond orders, in the DFT code, 2 runs (20 to 21 atoms): 401 to 486 s each on 8 vCPUs (AMD EPYC).", "survey of the ways to fall apart, with the learned potential OrbMol-v2 (21 atoms): 35 s on 4 vCPUs (Intel Xeon).", "PBE0 single points without and with spin–orbit coupling, in the DFT code, 2 runs (20 to 21 atoms): 16 to 159 s each on 8 vCPUs (AMD EPYC).", "CCSD(T) in a triple-zeta basis, and MP2 in a quadruple-zeta one, in the DFT code, 2 runs (20 to 21 atoms): 24 to 138 s each on one H200.", "PBE0-D3(BJ) relaxations and vibrations, in the DFT code, 3 runs (1 to 11 atoms): 3 to 477 s each on 4 vCPUs (AMD EPYC).", "single points in four functionals, with PBE0's charges and bond orders, in the DFT code, 4 runs (1 to 11 atoms): 4 to 378 s each on 4 vCPUs (AMD EPYC).", "PBE0 single points without and with spin–orbit coupling, in the DFT code, 3 runs (1 to 11 atoms): 4 to 79 s each on 4 vCPUs (AMD EPYC).", "CCSD(T) in a triple-zeta basis, and MP2 in a quadruple-zeta one, in the DFT code (11 atoms): 1,016 s on 16 vCPUs (AMD EPYC).", "CCSD(T) in a triple-zeta basis, and MP2 in a quadruple-zeta one, in the DFT code (10 atoms): 84 s on 8 vCPUs (AMD EPYC).", "CCSD(T) in a triple-zeta basis, and MP2 in a quadruple-zeta one, in the DFT code (1 atoms): 2 s on 4 vCPUs (AMD EPYC)."]}